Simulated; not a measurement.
{"formula": "RaPtTeO6", "space_group": "P312", "property": "relaxed structure and formation energy", "method": {"name": "r²SCAN", "program": "dft", "known_error": "On oxides and halides in our tests, it missed measured formation enthalpies by 0.07 eV per atom and volumes by 1% on average."}, "notes": ["A learned potential took the relaxation's first steps, and DFT finished it. No distortion of lower symmetry was looked for, except any that an order of spins or orbitals brings, so the crystal may be unstable against one.", "The values with spin–orbit coupling rest on a further run, with no atom moved. All the others leave it out.", "The hull is built from a list of measured and predicted phases of these elements, in the same method. Most of those were relaxed by a learned potential and then loosely by DFT, which in a few left the potential's cell as it was.", "In our tests the cohesive energies of 22 transition metals missed by 0.4 eV per atom on average, and a compound carries its elements' errors in proportion.", "The formation energy is relative to bcc Ra, fcc Pt, trigonal Te and O₂ molecules.", "Our list of phases has no other structure of this formula, so none was compared.", "Nearly all the compounds of Ra from which the hull is built are copies of like elements' compounds, so a missing competing phase is likelier than usual.", "Radium has no stable isotope, so this crystal is radioactive.", "In our tests on compounds of Rh, Ir, Pd, Pt or Au with oxygen or a halogen, the gap in r²SCAN was typically 30 to 50% narrower than HSE06's, which may itself be too wide.", "With spin–orbit coupling a gap in r²SCAN is usually too narrow, so it needn't be nearer the real one than the gap without."], "structure": {"cell": {"a": 5.268, "c": 6.022}, "sites": [["Ra", "1a", 0, 0, 0], ["Pt", "1d", "1/3", "2/3", 0.5], ["Te", "1f", "2/3", "1/3", 0.5], ["O", "6l", 0.379, 0.01, 0.681]], "relaxed_in": "r²SCAN", "before_relaxation": {"source": "a guess, made by putting other elements into another crystal's structure, with its cell estimated from like compounds, by learned potentials and a fit to DFT's volumes", "space_group": "P312", "cell": {"a": 5.313, "c": 5.869}, "sites": [["Ra", "1a", 0, 0, 0], ["Pt", "1d", "1/3", "2/3", 0.5], ["Te", "1f", "2/3", "1/3", 0.5], ["O", "6l", 0.3822, 0.0089, 0.688]]}}, "values": {"formation_energy_eV_per_atom": -1.526, "energy_above_hull_meV_per_atom": 0, "cohesive_energy_eV_per_atom": 4.47, "band_gap_eV": 2.59, "gap_is_direct": false, "least_direct_gap_eV": 2.62, "density_g_per_cm3": 7.4, "volume_Å3_per_atom": 16.08, "magnetic_order": "none", "formation_energy_with_spin_orbit_eV_per_atom": -1.53, "band_gap_with_spin_orbit_eV": 2.43, "least_direct_gap_with_spin_orbit_eV": 2.43, "dimensions_of_bonding": 3, "is_polar": false, "nearest_neighbours_Å": {"Te–O": 1.95, "Pt–O": 2.02, "Ra–O": 2.75}, "neighbours": {"Ra": "6 O at 2.75 Å [RaO₆ octahedron, angles 77 to 105°]", "Pt": "6 O at 2.02 Å [PtO₆ octahedron, angles 78 to 96°]", "Te": "6 O at 1.95 Å [TeO₆ octahedron, angles 82 to 95°]", "O": "1 Te at 1.95 Å, 1 Pt at 2.02 Å (Te–O–Pt 100°) and 1 Ra at 2.75 Å"}, "lowest_mixture_of_other_formulas": [{"formula": "RaTeO4", "space_group": "Pbcn", "share_of_atoms": 0.667, "formation_energy_eV_per_atom": -1.898, "structure_is_by_analogy": true}, {"formula": "PtO2", "space_group": "Pnnm", "share_of_atoms": 0.333, "formation_energy_eV_per_atom": -0.625, "structure_is_from": "the Materials Project"}], "energy_above_that_mixture_meV_per_atom": -52}, "notes_on_the_results": {"notes": ["Through its 6 O, Ra shares corners with 6 Pt and 6 Te. Through its 6 O, Pt shares edges with 3 Te, and corners with 6 Ra. Through its 6 O, Te shares edges with 3 Pt, and corners with 6 Ra.", "The relaxed crystal is itself among the listed phases, one built by analogy with a form of BaPtTeO₆.", "No moments survive from a start with parallel spins.", "The band gap is indirect, from M to a point near k = (0.33, 0.33, 0.07). The least direct gap lies at a point near k = (0.33, 0.33, 0.03). Here k is in the reciprocal axes of the conventional cell."]}, "run_times": {"relaxation_and_ground_state": ["The learned potential PET-MAD, first guess at the structure, which DFT may not use (9 atoms): 11 s on 4 vCPUs (AMD EPYC).", "r²SCAN single point, 3 runs (9 atoms): from 8 s (4×4×4 k-mesh) to 36 s (81 k-points, spin-polarised) on 4 vCPUs (Intel Xeon), summing to 71 s.", "r²SCAN relaxation (9 atoms, 81 k-points, 6 steps): 59 s on 4 vCPUs (Intel Xeon).", "r²SCAN single point with band energies, 3 runs (9 atoms, 81 k-points): from 19 s (bands at 19 k-points) to 33 s (bands at 68 k-points) on 4 vCPUs (Intel Xeon), summing to 81 s.", "r²SCAN+SOC single point with band energies (9 atoms, 4×4×4 k-mesh, bands at 12 k-points): 66 s on 4 vCPUs (Intel Xeon).", "r²SCAN+SOC single point with band energies (9 atoms, 4×4×4 k-mesh, with a search for the band edges over many further k-points): 52 s on 16 vCPUs (Intel Xeon).", "Together these used 33 vCPU-minutes."]}}